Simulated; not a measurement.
{"formula": "Ti4VRu3", "space_group": "Pmmm", "property": "magnetic ground state among collinear orders", "method": {"name": "r²SCAN", "program": "dft", "known_error": "On metals of V to Ni other than oxides and halides in our tests, it told rightly whether a magnet has a net moment or is an antiferromagnet in 82 of 96, made strong magnets' net moments 14% too large on average, and gave moments to 13 of 22 that have no magnetic order. Its competing phases and elements may have used any of our builds. Put on one zero, their energies agreed within 0.13 meV per atom in nine of ten, but about one magnetic run in fifty ended in another state."}, "notes": ["The moments are spins alone, and a site's is that within a sphere whose radius is about 0.4 of its atom's shortest bond.", "A label such as Ru1 counts that element's sites, in the structure's order.", "Plain r²SCAN's moments in the antiferromagnetic metals that we tested were about right where the measured ones are large, but 1 to 2 μB too high where those are about 2 μB or less. Plain r²SCAN also gives moments, small or large, to many metals that have no magnetic order."], "caution": "Some of these results are doubtful; see the notes after them.", "values": {"magnetic_order": "antiferromagnetic", "kind_of_order_is_decided_in_this_method": true, "net_moment_μB_per_formula_unit": 0.0, "site_moments_μB": {"V": [1.9, -1.9], "Ru1": [0.04, -0.04]}, "list_of_orders": [{"order": "the ground state's order (spins opposed in all of the V–V pairs at 3.09 Å, none at 4.36 Å and none at 8.72 Å)", "energy_meV_per_magnetic_atom": -82}, {"order": "spins opposed in all of the V–V pairs at 3.09 Å, none at 4.36 Å and half at 8.72 Å", "energy_meV_per_magnetic_atom": -81}, {"order": "spins opposed in all of the V–V pairs at 3.09 Å, none at 4.36 Å and all at 8.72 Å", "energy_meV_per_magnetic_atom": -80}, {"order": "spins opposed in half of the V–V pairs at 3.09 Å, none at 4.36 Å and none at 8.72 Å", "energy_meV_per_magnetic_atom": -67}, {"order": "parallel spins", "energy_meV_per_magnetic_atom": 0}]}, "structure": {"cell": {"a": 3.085, "b": 4.361, "c": 8.75}, "sites": [["Ti", "1a", 0, 0, 0], ["Ti", "1c", 0, 0, 0.5], ["Ti", "2r", 0, 0.5, 0.2565], ["V", "1f", 0.5, 0.5, 0], ["Ru", "1h", 0.5, 0.5, 0.5], ["Ru", "2s", 0.5, 0, 0.2496]], "relaxed_in": "r²SCAN", "starting_structure": "a calculated one from the Alexandria database"}, "ground_state": {"method": "r²SCAN", "program": "dft", "energy_above_hull_meV_per_atom": 0}, "notes_on_the_results": {"notes": ["By their coarse meshes of k-points, the list's energies can be several meV off.", "Spins are opposed in all of the V–V pairs at 3.09 Å and in none at 4.36 Å. The spins form alternating (100) layers, 3.1 Å apart.", "This is the lowest state found from 12 collinear starts. The list's distances and energies, per V, are from rougher runs with fewer k-points, on the structure relaxed from parallel spins. With the two compared states relaxed and with the full k-points, this state lies 85 meV per V below parallel spins. The list leaves out further states, from −29 up."]}}